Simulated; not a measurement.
{"formula": "Ho2HgO4", "space_group": "C2/m", "property": "effective masses", "method": {"name": "r²SCAN without spin–orbit coupling or phonons, as the bare bands' conductivity masses, averaged over each edge's carriers at 300 K", "program": "Our DFT code and BoltzTraP2 26.3.1"}, "notes": ["A carrier's mass is the harmonic mean over directions.", "The distance to the next band is the least at one k-point, among the states within 0.1 eV of the edge.", "Real 4f levels, which are left out, can lie within the gap, and then take the place of a band edge.", "Coordinates of k are in the reciprocal axes of the conventional cell.", "The remaining notes are on the crystal's structure and ground state.", "Ho is calculated as trivalent, with its 4f electrons held in the core, so their moment and levels are left out. Its PAW file is pslibrary's, regenerated with an added f projector that was set by agreement with VASP.", "The gap in r²SCAN is usually too narrow, but the 4f levels that are left out, above all Pr's and Tb's, can really lie inside a wide gap, and make the real one narrower still.", "The ground state's values with spin–orbit coupling are our DFT code's without it, plus the changes that VASP finds in r²SCAN, since our DFT code can't add it with our PAW files that hold 4f electrons in the core."], "caution": "Some of these results are doubtful; see the notes after them.", "values": {"electron_mass_mₑ": 1.2, "electron_masses_by_direction_mₑ": {"at 15° from a": 0.76, "along b": 1.2, "at 15° from the normal to the ab plane": 3.4}, "electron_density_of_states_mass_mₑ": 1.4, "effective_density_of_conduction_states_at_300_K_per_cm3": 4e+19, "conduction_bottom_at": "Γ", "distance_to_the_next_conduction_band_eV": 1.58, "hole_mass_mₑ": 3.2, "hole_masses_by_direction_mₑ": {"at 13° from the normal to the bc plane": 2.2, "at 13° from c": 4.0, "along b": 4.4}, "hole_density_of_states_mass_mₑ": 7.4, "effective_density_of_valence_states_at_300_K_per_cm3": 5.1e+20, "valence_top_at": "near k = (1, 0.33, 0)", "distance_to_the_next_valence_band_eV": 0.03}, "structure": {"cell": {"a": 13.477, "b": 3.58, "c": 10.008, "beta": 122.64}, "sites": [["Ho", "4i", 0.1188, 0, 0.4617], ["Ho", "4i", 0.3401, 0, 0.1993], ["Hg", "4i", 0.3869, 0, 0.8387], ["O", "4i", 0.0825, 0, 0.6526], ["O", "4i", 0.2669, 0, 0.3872], ["O", "4i", 0.298, 0, 0.946], ["O", "4i", 0.4653, 0, 0.7181]], "relaxed_in": "r²SCAN", "starting_structure": "a measured one from the Crystallography Open Database"}, "ground_state": {"method": "r²SCAN", "program": "our DFT code", "energy_above_hull_meV_per_atom": 0, "magnetic_order_without_4f_moments": "none"}, "notes_on_the_results": {"on_the_method": {"known_error": "We have no test on bands as narrow as its holes', whose masses depend strongly on the functional, and whose real carriers often hop as small polarons."}}, "run_times": {"this_property": ["Our DFT code, r²SCAN single point with band energies, 5 runs (14 atoms, 54 k-points): from 10 s (bands at 85 k-points) to 18 s (bands at 320 k-points) on 16 vCPUs (AMD EPYC), summing to 71 s.", "Our DFT code, r²SCAN single point with band energies (14 atoms, 54 k-points, bands at 1 k-point): 11 s on 4 vCPUs (AMD EPYC).", "BoltzTraP2, band interpolation and Boltzmann transport (14 atoms, 5 bands, 612 irreducible k-points): 9 s on 4 vCPUs (AMD EPYC).", "Together these used 20 vCPU-minutes."]}}